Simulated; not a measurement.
{"formula": "LaCuOTe", "space_group": "P4/nmm", "property": "large polarons", "method": {"name": "r²SCAN, by Fröhlich's model and Feynman's solution of it, from the band masses, the Born charges and the vibrations at Γ", "program": "dft", "known_error": "In our tests on six simple semiconductors and halides, the electrons' coupling lay within 20% of the value that follows from measurements in five (listed by Devreese, arXiv:cond-mat/0004497) and was half of it in CuCl (whose measured phonon we took from memory), and holes, edges of d or f bands and compounds of Pb, Bi or Po weren't tested."}, "notes": ["Spin–orbit coupling is left out. Where the edge is made of the p, d or f levels of Te, it can change a mass severalfold, and the other values change with the mass.", "Masses are in electron masses, at the polar phonons' energy from each band edge, and α is the Fröhlich coupling. The model leaves out short-range forces, which can trap a carrier whatever its α.", "The remaining notes are on the crystal's structure and ground state.", "r²SCAN puts Cu's and Ag's filled d levels too high, so such a compound's gap is typically 0.6 to 1.1 eV too narrow, and can close.", "With spin–orbit coupling a gap in r²SCAN is usually too narrow, so it needn't be nearer the real one than the gap without."], "caution": "Some of these results are doubtful; see the notes after them.", "values": {"electron_frohlich_coupling": 1.11, "electron_polaron_binding_meV": 39, "electron_polaron_mass_m_e": 0.57, "hole_frohlich_coupling": 1.32, "hole_polaron_binding_meV": 47, "hole_polaron_mass_m_e": 0.79, "mean_longitudinal_polar_phonon_meV": 35}, "structure": {"origin_choice": 2, "cell": {"a": 4.178, "c": 9.376}, "sites": [["La", "2c", 0.25, 0.25, 0.3737], ["Cu", "2a", 0.75, 0.25, 0], ["O", "2b", 0.75, 0.25, 0.5], ["Te", "2c", 0.25, 0.25, 0.8266]], "relaxed_in": "r²SCAN", "starting_structure": "a calculated one from the Materials Project"}, "ground_state": {"method": "r²SCAN", "program": "dft", "energy_above_hull_meV_per_atom": 9, "magnetic_order": "none"}, "notes_on_the_results": {"notes": ["ε∞ is 8.00 and ε₀ is 19.3, and 1/ε∞ − 1/ε₀, as a mean over directions, is 0.0734. The longitudinal polar modes that screen most lie between 11 and 61 meV. One mean stands for them only roughly.", "Electrons, at Γ: the conductivity mass is 0.46, and α uses ⟨√m⟩² = 0.52. Summed over the polar modes, α is 1.11, and with a mean phonon of 35 meV the length √(ħ/2mω) is 14.6 Å. The polaron is bound by 39.0 meV, and its mass is 0.57. With the band's anisotropy, the coupling is taken to add to the polaron's mass as α = 1.26 would in a round band. By direction and band, the masses run from about 0.33 to 1.7 or more, so one mass stands for them only roughly.", "Holes, at Γ: the conductivity mass is 0.59, and α uses ⟨√m⟩² = 0.74, over 2 bands. Summed over the polar modes, α is 1.32, and with a mean phonon of 35 meV the length √(ħ/2mω) is 12.2 Å. The polaron is bound by 46.7 meV, and its mass is 0.79. With the band's anisotropy, the coupling is taken to add to the polaron's mass as α = 1.56 would in a round band. By direction and band, the masses run from about 0.20 to 2.7 or more, so one mass stands for them only roughly.", "The lowest vibration at Γ, at 18 cm⁻¹, is too near zero to tell whether the crystal would distort.", "With so narrow a calculated gap, ε∞ and a light band's mass can be far off, and the polarons' values with them."]}, "run_times": {"this_property": ["r²SCAN DFPT Γ-point phonons, permittivity and Born charges with their ground state (8 atoms, 128 k-points, 432-point k-mesh for the density and further k-points of its own for the field's response): 53 s on 16 vCPUs (AMD EPYC).", "r²SCAN single point with band energies (8 atoms, 64 k-points, bands at 49 k-points): 11 s on 4 vCPUs (AMD EPYC).", "Together these used 15 vCPU-minutes."]}}